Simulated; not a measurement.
{"formula": "Ca2Pd5InAl2", "space_group": "P4/mbm", "property": "Bader charges", "method": {"name": "r²SCAN, with Bader's analysis of the density", "program": "our DFT code", "known_error": "In our tests on over 100 crystals, our DFT code's and VASP's mean charges of an element differed by 0.01 e in the median, and by about 0.3 e at most, in perchlorates, where our DFT code's match a calculation with all the electrons."}, "notes": ["Sites are numbered by element in the order of the structure's list, and are given only where an element's atoms differ by 0.05 e or more.", "A Bader charge is not an oxidation state: in a salt it's usually smaller, and in an alloy it also counts how the atoms share the space.", "Our own script averages the atoms' charges, and gives any maximum of the density on a bond between two like atoms of a non-metal or metalloid to those atoms.", "Electrons between the atoms, as in an electride, count as an atom's unless the density has a maximum there."], "structure": {"cell": {"a": 10.269, "c": 3.456}, "sites": [["Ca", "4g", 0.1762, 0.6762, 0], ["Pd", "2c", 0, 0.5, 0.5], ["Pd", "8j", 0.0636, 0.2096, 0.5], ["In", "2a", 0, 0, 0], ["Al", "4g", 0.3777, 0.8777, 0]], "relaxed_in": "r²SCAN", "starting_structure": "a calculated one from the Alexandria database"}, "values": {"mean_charges_e": {"Ca": 1.39, "Pd": -1.31, "In": 0.43, "Al": 1.66}, "charges_of_unlike_sites_e": {"Pd1": -1.76, "Pd2": -1.19}, "mean_basin_volumes_Å3": {"Ca": 13.3, "Pd": 24.3, "In": 18.9, "Al": 7.5}}, "ground_state": {"method": "r²SCAN", "program": "our DFT code", "energy_above_hull_meV_per_atom": 64, "magnetic_order": "none"}, "run_times": {"this_property": ["Our DFT code, r²SCAN single point with Bader charges (20 atoms, 256 k-points): 29 s on 16 vCPUs (Intel Xeon)."]}}